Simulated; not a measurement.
{"formula": "In3GaO6", "space_group": "R-3", "property": "band gap", "method": {"name": "HSE06, without phonons or spin–orbit coupling, but for the values that name the coupling", "program": "dft", "known_error": "In our tests on 31 oxides and halides of Zn, Cd, Ga, In, Ge, Sn or Sb, HSE06's gap was nearly always narrower than the measured one, by 0.55 eV on average."}, "notes": ["Coordinates of k are in the reciprocal axes of the conventional cell."], "structure": {"cell": {"a": 8.94, "c": 10.577}, "sites": [["In", "18f", 0.0426, 0.2667, 0.2067], ["Ga", "3a", 0, 0, 0], ["Ga", "3b", 0, 0, 0.5], ["O", "18f", 0.0241, 0.2036, 0.4026], ["O", "18f", 0.0267, 0.185, 0.883]], "relaxed_in": "r²SCAN", "starting_structure": "a calculated one from the Alexandria database"}, "values": {"band_gap_eV": 3.0, "gap_type": "indirect", "valence_top_at": "zone-boundary point k = (0.5, 0.5, 0)", "conduction_bottom_at": "Γ", "least_direct_gap_eV": 3.08, "least_direct_gap_at": "Γ", "band_gap_with_spin_orbit_eV": 3.0}, "ground_state": {"method": "r²SCAN", "program": "dft", "energy_above_hull_meV_per_atom": 20, "band_gap_eV": 2.03, "magnetic_order": "none"}, "notes_on_the_results": {"notes": ["Spin–orbit coupling doesn't change the gap in r²SCAN on this structure, and so is taken not to change HSE06's."]}, "run_times": {"this_property": ["HSE06 single point with band energies (20 atoms, 54 k-points, bands at 2 k-points): 57 s on 16 vCPUs (AMD EPYC).", "r²SCAN+SOC single point with band energies (20 atoms, 54 k-points, with a search for the band edges): 6.2 min on 16 vCPUs (Intel Xeon).", "Together these used 1.9 vCPU-hours.", "Of these, the runs added for a study of the band edges with spin–orbit coupling used 99 vCPU-minutes."]}}